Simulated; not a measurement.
{"formula": "MgCrAu14", "space_group": "P4/mmm", "property": "electric field gradients and quadrupole couplings", "method": {"name": "r²SCAN", "program": "dft", "known_error": "In our tests on 74 crystals, none a known magnet or with a U, 83 quadrupole couplings lay typically 10% from the measured ones, but small ones can be far off, and in four salts with nearly degenerate d orbitals Fe's Mössbauer splittings were mostly 1.6 to 3 times too large."}, "notes": ["Spin–orbit coupling is left out, which can move the gradients at and beside Au. In our tests it moved some heavy elements' by next to nothing, and Bi's in Bi₂Se₃ by over half.", "The gradients are those of the magnetic state, whose order, uneven filling of the orbitals or slight distortion can give a site a gradient or an asymmetry that the structure's symmetry forbids. An NQR line leaves out the hyperfine field of that order, which would split it.", "The remaining notes are on the crystal's structure and ground state.", "r²SCAN puts the magnetic metals Cr, Fe and Co too low in energy beside many of their compounds, so one that has been made can seem unstable, most of all where that element is among its competing phases.", "r²SCAN can give a metal moments that are too large, or that the real one lacks, and can choose the wrong order."], "caution": "Some of these results are doubtful; see the notes after them.", "values": {"sites": null}, "structure": {"cell": {"a": 5.787, "c": 8.288}, "sites": [["Mg", "1a", 0, 0, 0], ["Cr", "1c", 0.5, 0.5, 0], ["Au", "1b", 0, 0, 0.5], ["Au", "1d", 0.5, 0.5, 0.5], ["Au", "2e", 0, 0.5, 0.5], ["Au", "2f", 0, 0.5, 0], ["Au", "8r", 0.2501, 0.2501, 0.2446]], "relaxed_in": "r²SCAN", "starting_structure": "a calculated one from the Alexandria database"}, "ground_state": {"method": "r²SCAN", "program": "dft", "energy_above_hull_meV_per_atom": 11, "magnetic_order": "ferromagnetic"}, "notes_on_the_results": {"notes": ["The gradients are for atoms at rest. Vzz is the tensor's principal value of largest size, in 10²¹ V/m², and η its asymmetry. C_Q is the size of eQVzz/h, for ¹⁹⁷Au, which has spin 3/2 and Q = +547 mb (Stone, IAEA, INDC(NDS)-0833, 2021). A site's number counts its element's sites in the structure's order. None is given as a value, since a gradient at Au didn't settle.", "The gradient at Au1 didn't settle, since its Vzz of about +0.79 changes by 0.58 on a coarser mesh of k-points.", "At Au2, Vzz = +2.28 along c and η = 0, so ¹⁹⁷Au has C_Q = 30.1 MHz and its NQR line at 15.1 MHz. A coarser mesh of k-points changes it by 10%.", "The gradient at Au3 didn't settle, since its Vzz of about +1.20 changes by 0.35 on a coarser mesh of k-points.", "At Au4, Vzz = ±8.23 and η = 0.99, so ¹⁹⁷Au has C_Q = 109 MHz and its NQR line at 62.7 MHz.", "At Au5, Vzz = +4.04 along its bonds to Au and Mg and η = 0.94, so ¹⁹⁷Au has C_Q = 53.5 MHz and its NQR line at 30.5 MHz. A coarser mesh of k-points changes it by 12%.", "By Löwdin's projections, Au2's d orbitals hold 9.79 electrons, and dxy + dx²−y² − (dxz + dyz)/2 − dz² is 0.00, with z along the axis of Vzz; Au4's d orbitals hold 9.76 electrons, and dxy + dx²−y² − (dxz + dyz)/2 − dz² is −0.02, with z along the axis of Vzz; Au5's d orbitals hold 9.77 electrons, and dxy + dx²−y² − (dxz + dyz)/2 − dz² is −0.01, with z along the axis of Vzz. These counts move charge from anions to cations, so they compare only between sites with like neighbours, and to about 0.03 electron. A positive imbalance makes Vzz more positive, but uneven p orbitals, which aren't counted, often outweigh it.", "Vzz at other sites: Mg −0.11, Cr −0.36.", "At another element's site that isn't called unsure, a coarser mesh of k-points may change the gradient by up to a quarter, or by 0.04 × 10²¹ V/m² where it is small."]}, "run_times": {"this_property": ["r²SCAN single point with electric field gradients, 2 runs (16 atoms, spin-polarised, 800 eV cutoff): 2.0 min (288 k-points) and 2.4 min (640 k-points) on 16 vCPUs (Intel Xeon).", "r²SCAN single point (16 atoms, 768 k-points, spin-polarised): 3.0 min on 16 vCPUs (Intel Xeon).", "Together these used 2.0 vCPU-hours."]}}